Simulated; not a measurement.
{"formula": "Hf3SnO8", "space_group": "P2", "property": "infrared spectrum", "method": {"name": "r²SCAN, from the harmonic vibrations at Γ and the Born charges", "program": "dft", "known_error": "In our tests of r²SCAN on 200 measured infrared and Raman lines of 41 crystals, half of the frequencies were within 1.6% and nine in ten within 7%, soft ones worst, but no intensity was compared with a measurement."}, "notes": ["By symmetry, the optical modes are 15A + 18B, seen in both Raman and infrared spectra.", "Only a few kinds of bond are examined in naming a mode's motion, so it may also stretch others.", "The lines are at their harmonic, transverse frequencies. Stability away from Γ wasn't calculated. Intensities are areas, averaged over directions and for a mole of the formula as it's written. A relative one has the largest as 100. Brackets give the direction of the field that is absorbed. Only the main shares of the kinetic energy are given.", "The values leave out spin–orbit coupling.", "The remaining notes are on the crystal's structure and ground state.", "The gap in r²SCAN is typically 20 to 30% too narrow, by our tests."], "caution": "Some of these results are doubtful; see the notes after them.", "structure": {"cell": {"a": 4.882, "b": 5.728, "c": 5.217, "beta": 90.51}, "sites": [["Hf", "1a", 0, 0, 0], ["Hf", "1b", 0, 0.6424, 0.5], ["Hf", "1c", 0.5, 0.4998, 0], ["Sn", "1d", 0.5, 0.1474, 0.5], ["O", "2e", 0.2208, 0.7115, 0.83], ["O", "2e", 0.231, 0.9239, 0.329], ["O", "2e", 0.2729, 0.4225, 0.3251], ["O", "2e", 0.2752, 0.2105, 0.8249]], "relaxed_in": "r²SCAN", "starting_structure": "a calculated one from the Materials Project"}, "values": {"infrared_active_lines": 33, "strongest_line_cm-1": 504, "its_intensity_km_per_mol": 2059, "total_intensity_km_per_mol": 12826, "highest_polar_longitudinal_frequency_cm-1": 774, "lines": [{"frequency_cm-1": 109, "symmetry": "A (∥ b)", "relative_intensity": 0, "raman_active": true, "kinetic_energy": "Hf 82%"}, {"frequency_cm-1": 112, "symmetry": "B (⊥ b)", "relative_intensity": 1, "raman_active": true, "kinetic_energy": "Hf 85%"}, {"frequency_cm-1": 139, "symmetry": "B (⊥ b)", "relative_intensity": 0, "raman_active": true, "kinetic_energy": "Hf 83%"}, {"frequency_cm-1": 150, "symmetry": "B (⊥ b)", "relative_intensity": 0, "raman_active": true, "kinetic_energy": "Hf 87%"}, {"frequency_cm-1": 156, "symmetry": "B (⊥ b)", "relative_intensity": 13, "raman_active": true, "kinetic_energy": "O 61%, Hf 30%"}, {"frequency_cm-1": 174, "symmetry": "A (∥ b)", "relative_intensity": 1, "raman_active": true, "kinetic_energy": "Hf 78%, Sn 16%"}, {"frequency_cm-1": 178, "symmetry": "B (⊥ b)", "relative_intensity": 2, "raman_active": true, "kinetic_energy": "Hf 48%, O 30%, Sn 23%"}, {"frequency_cm-1": 192, "symmetry": "B (⊥ b)", "relative_intensity": 0, "raman_active": true, "kinetic_energy": "O 55%, Sn 31%"}, {"frequency_cm-1": 207, "symmetry": "B (⊥ b)", "relative_intensity": 54, "raman_active": true, "kinetic_energy": "O 87%"}, {"frequency_cm-1": 226, "symmetry": "A (∥ b)", "relative_intensity": 6, "raman_active": true, "kinetic_energy": "Hf 54%, Sn 33%"}, {"frequency_cm-1": 271, "symmetry": "B (⊥ b)", "relative_intensity": 44, "raman_active": true, "kinetic_energy": "Hf 42%, O 37%, Sn 21%"}, {"frequency_cm-1": 275, "symmetry": "A (∥ b)", "relative_intensity": 0, "raman_active": true, "kinetic_energy": "O 94%"}, {"frequency_cm-1": 277, "symmetry": "A (∥ b)", "relative_intensity": 80, "raman_active": true, "kinetic_energy": "O 82%"}, {"frequency_cm-1": 301, "symmetry": "B (⊥ b)", "relative_intensity": 0, "raman_active": true, "kinetic_energy": "Hf 42%, Sn 32%, O 26%"}, {"frequency_cm-1": 315, "symmetry": "B (⊥ b)", "relative_intensity": 0, "raman_active": true, "kinetic_energy": "O 98%"}, {"frequency_cm-1": 330, "symmetry": "A (∥ b)", "relative_intensity": 0, "raman_active": true, "kinetic_energy": "O 99%"}, {"frequency_cm-1": 362, "symmetry": "B (⊥ b)", "relative_intensity": 98, "raman_active": true, "kinetic_energy": "O 77%", "motion": "stretches Hf–O"}, {"frequency_cm-1": 383, "symmetry": "A (∥ b)", "relative_intensity": 0, "raman_active": true, "kinetic_energy": "O 97%"}, {"frequency_cm-1": 424, "symmetry": "B (⊥ b)", "relative_intensity": 56, "raman_active": true, "kinetic_energy": "O 97%", "motion": "stretches Hf–O"}, {"frequency_cm-1": 426, "symmetry": "A (∥ b)", "relative_intensity": 27, "raman_active": true, "kinetic_energy": "O 98%", "motion": "stretches Hf–O"}, {"frequency_cm-1": 441, "symmetry": "A (∥ b)", "relative_intensity": 68, "raman_active": true, "kinetic_energy": "O 97%", "motion": "stretches Hf–O and Sn–O"}, {"frequency_cm-1": 453, "symmetry": "B (⊥ b)", "relative_intensity": 4, "raman_active": true, "kinetic_energy": "O 99%", "motion": "stretches Hf–O"}, {"frequency_cm-1": 483, "symmetry": "B (⊥ b)", "relative_intensity": 3, "raman_active": true, "kinetic_energy": "O 97%", "motion": "stretches Hf–O"}, {"frequency_cm-1": 501, "symmetry": "A (∥ b)", "relative_intensity": 0, "raman_active": true, "kinetic_energy": "O 98%", "motion": "stretches Hf–O"}, {"frequency_cm-1": 504, "symmetry": "B (⊥ b)", "relative_intensity": 100, "raman_active": true, "kinetic_energy": "O 95%", "motion": "stretches Hf–O and Sn–O"}, {"frequency_cm-1": 534, "symmetry": "B (⊥ b)", "relative_intensity": 54, "raman_active": true, "kinetic_energy": "O 97%", "motion": "stretches Hf–O"}, {"frequency_cm-1": 550, "symmetry": "A (∥ b)", "relative_intensity": 0, "raman_active": true, "kinetic_energy": "O 98%", "motion": "stretches Hf–O"}, {"frequency_cm-1": 600, "symmetry": "A (∥ b)", "relative_intensity": 0, "raman_active": true, "kinetic_energy": "O 98%", "motion": "stretches Hf–O"}, {"frequency_cm-1": 636, "symmetry": "B (⊥ b)", "relative_intensity": 0, "raman_active": true, "kinetic_energy": "O 98%", "motion": "stretches Hf–O"}, {"frequency_cm-1": 644, "symmetry": "A (∥ b)", "relative_intensity": 0, "raman_active": true, "kinetic_energy": "O 100%", "motion": "stretches Hf–O"}, {"frequency_cm-1": 646, "symmetry": "B (⊥ b)", "relative_intensity": 2, "raman_active": true, "kinetic_energy": "O 98%", "motion": "stretches Hf–O"}, {"frequency_cm-1": 684, "symmetry": "A (∥ b)", "relative_intensity": 4, "raman_active": true, "kinetic_energy": "O 100%", "motion": "stretches Hf–O"}, {"frequency_cm-1": 774, "symmetry": "A (∥ b)", "relative_intensity": 0, "raman_active": true, "kinetic_energy": "O 99%", "motion": "stretches Hf–O"}]}, "ground_state": {"method": "r²SCAN", "program": "dft", "energy_above_hull_meV_per_atom": 34, "magnetic_order": "none"}, "notes_on_the_results": {"notes": ["The second strongest line, at 362 cm⁻¹, is 98% as strong as the strongest, so a small error could make them change places.", "The Born charges, as means over directions and each element's atoms, are 5.33 for Hf, 4.47 for Sn and −2.56 for O. A line's dipole needn't follow from the mean Born charges, since their principal values run from −4.02 to −1.28 for O."]}, "run_times": {"this_property": ["r²SCAN DFPT Γ-point phonons, permittivity and Born charges with their ground state (12 atoms, 72 k-points, further k-points of its own for the field's response): 28 s on 16 vCPUs (AMD EPYC)."]}}